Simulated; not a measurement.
{"formula": "LaIr", "space_group": "Pnma", "property": "electric field gradients and quadrupole couplings", "method": {"name": "r²SCAN", "program": "dft", "known_error": "These runs use's own PAW data, which differ from the ground state's."}, "notes": ["The gradients are for atoms at rest. Vzz is the tensor's principal value of largest size. A coupling is the size of eQVzz/h, for the isotope's tabulated quadrupole moment Q (Stone, IAEA, INDC(NDS)-0833, 2021).", "Spin–orbit coupling is left out, which can move the gradients at and beside Ir. In our tests it moved some heavy elements' by next to nothing, and Bi's in Bi₂Se₃ by over half."], "caution": "Some of these results are doubtful; see the notes after them.", "structure": {"cell": {"a": 7.74, "b": 4.209, "c": 5.896}, "sites": [["La", "4c", 0.1775, 0.25, 0.1379], ["Ir", "4c", 0.0519, 0.25, 0.6436]], "relaxed_in": "r²SCAN", "starting_structure": "a calculated one from the Alexandria database"}, "values": {"sites": {"La": {"Vzz_1e21_V_per_m2": -8.26, "asymmetry": 0.04, "isotope": "139La", "quadrupole_coupling_size_MHz": 41.2, "highest_NQR_line_MHz": 8.82}, "Ir": {"Vzz_1e21_V_per_m2": 18.5, "asymmetry": 0.09, "Vzz_axis": "at 88° to its shortest bond (to Ir)", "isotope": "191Ir", "quadrupole_coupling_size_MHz": 365, "highest_NQR_line_MHz": 183}}}, "ground_state": {"method": "r²SCAN", "program": "dft", "energy_above_hull_meV_per_atom": 81, "magnetic_order": "none"}, "notes_on_the_results": {"notes": ["Among the atoms of Ir, Vzz lies along 2 different directions.", "By Löwdin's projections in the DFT code, Ir's d orbitals hold 8.18 electrons, and dxy + dx²−y² − (dxz + dyz)/2 − dz² is −0.06, with z along the axis of Vzz. These counts move charge from anions to cations, so they compare only between sites with like neighbours, and to about 0.03 electron. A positive imbalance makes Vzz more positive, but uneven p orbitals, which aren't counted, often outweigh it.", "The gradient at Ir is less sure than the known error says.", "At La, a coarser mesh of k-points may change the gradient by up to a quarter, or by 0.04 × 10²¹ V/m² where it is small.", "The remaining notes are on the crystal's structure and ground state.", "The crystal lies 81 meV per atom above another structure of this formula, one from Alexandria in space group P6_3/mmc."]}, "run_times": {"this_property": ["r²SCAN single point with electric field gradients (8 atoms, 1,960 k-points): 3.3 min on 4 vCPUs (Intel Xeon).", "r²SCAN single point with electric field gradients on a coarser k-mesh as a check (8 atoms, 924 k-points): 73 s on 4 vCPUs (Intel Xeon).", "r²SCAN single point (8 atoms, 450 k-points): 48 s on 4 vCPUs (Intel Xeon).", "Together these used 21 vCPU-minutes."]}}